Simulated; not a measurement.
{"formula": "Cu2CdSn3S8", "space_group": "R-3m", "property": "band gap", "method": {"name": "HSE06, without phonons or spin–orbit coupling, but for the values that name the coupling", "program": "dft", "known_error": "In our tests on 80 compounds of Cu or Ag, HSE06 missed the measured gap by 0.35 eV on average, and was usually too narrow."}, "notes": ["HSE06's band edges were sought on its k-mesh, at points where the ground state's bands lie at or near their edges, and where its own levels pointed to a narrower gap. So a place that symmetry doesn't fix is usually taken from those bands, and is only rough.", "The change that spin–orbit coupling makes to the gap is from HSE06 made self-consistent with it.", "Coordinates of k are in the reciprocal axes of the conventional cell."], "values": {"band_gap_eV": 1.53, "gap_type": "indirect", "valence_top_at": "near k = (0.25, 0, 1)", "conduction_bottom_at": "Γ", "least_direct_gap_eV": 1.69, "least_direct_gap_at": "Γ", "band_gap_with_spin_orbit_eV": 1.53, "least_direct_gap_with_spin_orbit_eV": 1.68}, "structure": {"cell": {"a": 7.419, "c": 19.313}, "sites": [["Cu", "6c", 0, 0, 0.422], ["Cd", "3a", 0, 0, 0], ["Sn", "9d", 0.5, 0, 0.5], ["S", "6c", 0, 0, 0.2425], ["S", "18h", 0.1611, 0.8389, 0.0898]], "relaxed_in": "r²SCAN", "starting_structure": "a calculated one from the Alexandria database"}, "ground_state": {"method": "r²SCAN", "program": "dft", "energy_above_hull_meV_per_atom": 0, "band_gap_eV": 0.86, "band_gap_with_spin_orbit_eV": 0.86, "magnetic_order": "none"}, "run_times": {"this_property": ["HSE06 single point with band energies, 2 runs (14 atoms, bands at 1 k-point): 13 s (16 k-points) and 15 s (4×4×4 k-mesh) on 16 vCPUs.", "HSE06+SOC single point with band energies (14 atoms, 16 k-points, bands at 1 k-point): 40 s on 32 vCPUs (Intel Xeon).", "Together these used 29 vCPU-minutes."]}}